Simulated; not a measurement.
{"material": "amorphous SiO₂/largely crystalline HfO₂ with an oxide layer of 75% Y and 25% Rb", "family": "dipole layers between amorphous silica and largely crystalline hafnia", "design": {"dopant": "Y", "codopant": "Rb", "share": 25}, "added_cations_1e14_per_cm2": {"Rb": 1.81, "Y": 5.44}, "method": "Learned potentials made this structure. NEP89 quenched the two films, and PET-MAD relaxed them, and then, with every mass set to 25 u, melted the middle of the stack at 5000 K, held it at 3200 K for 4.5 ps, cooled it to 1400 K in 9 ps and then to 100 K, and relaxed it. r²SCAN at 500 eV (PAW, Γ point, dipole correction) then relaxed it for up to 12 steps, towards 0.12 eV/Å. Atoms tagged 0 stayed where the potentials put them, and those tagged 2 moved as one body. The undoped stacks' and crystalline oxides' values were calculated beforehand in the DFT code, with the same PAW files. A threshold shift is the vacuum step of a blank, which is the same stack with a layer of HfO₂, less this stack's.", "check_against_measurements": "This method missed its check: for six elements, differences between mean shifts were 0.32 V off, where 0.25 was allowed and predicting no change gives 0.44. That supports a large change's direction, and not its size. The other quantities are unchecked. No measured shift was compared for Rb. Measured with Y alone, in other stacks: −0.14 V for 0.1 nm of its oxide, and −0.22 V for 0.7 nm (Zheng et al., IEEE Transactions on Electron Devices, 2022).", "limits": "There is no silicon channel, gate metal or fixed charge, and the layer was put at the interface by hand. The potentials have no explicit long-range electrostatics. PET-MAD's energies favour large dipoles more than r²SCAN's do, so it probably exaggerates differences between layers. The slab's free faces can set its gap. The melt's height is fixed by an assumed volume for each oxide, which the added thickness mostly repeats.", "note": "This is one small glass. Its step scatters from glass to glass by 0.6 to 1.2 V, depending on the layer, so only the mean of many is a prediction. A state's shares are as the DFT code divides it among the atoms, and another division would give other shares.", "zero_of_the_shifts": "The blank only adds HfO₂ to HfO₂, which should shift nothing, yet its vacuum step lies 0.26 ± 0.05 V from that of the stack with no layer, for an unknown cause. So the zero of these shifts is unsure by about that much, and those from the blank were mostly more negative than the measured ones.", "threshold_shift_of_all_cells_V": {"mean": -1.014, "standard_error": 0.09, "cells": 125, "mean_from_the_stack_with_no_layer": -0.749}, "r2SCAN": {"vacuum_step_hafnia_less_silica_eV": -2.605, "slab_gap_eV": 3.301, "highest_filled_state_shares": {"O": 0.95, "Si": 0.05, "Hf": 0.0, "Y": 0.0, "Rb": 0.0}, "lowest_empty_state_shares": {"O": 0.39, "Si": 0.0, "Hf": 0.61, "Y": 0.0, "Rb": 0.0}, "threshold_shift_V": 1.857, "largest_force_left_eV_per_angstrom": 0.097, "dopants": {"Rb": {"effective_coordination_number": 7.49, "oxygen_bond_angstrom": 3.094, "share_of_its_oxygens_on_Si": 1.0, "share_of_its_oxygens_on_Hf": 0.0}, "Y": {"effective_coordination_number": 4.89, "oxygen_bond_angstrom": 2.233, "share_of_its_oxygens_on_Si": 0.36, "share_of_its_oxygens_on_Hf": 0.64}}, "Si_O_Si_bridges": 43, "oxygens_on_one_Si": 11, "O_O_bonds": 0}, "structure_from_the_learned_potentials": {"cell_angstrom": [10.5, 10.5, 29.0], "elements": "O Si Si O Si Si O O O O O O O O Si Si O Si O O Si O Si O O O O O O O O O Si Si Si Si O Si O O O O O O O O O Si Si Si O O Si O Si Si Si O O Si O Si O O O O O O O O Si O O O O Hf O Hf Hf O O Hf O O Hf O O O O O O O O O Hf O O O O Hf Hf O Hf Hf Hf O O Hf O Hf O O Hf Hf Hf O Hf O Hf Hf O Hf O O O O O O O O O O O O Hf O O Hf O O Hf Hf O O O Y O O Rb O Y O O Y Y Y O O Y O Rb O", "tags": "001111010100100111101010100001111000001110011111100001000101111000001001212112212111211222221112121212211222212222211212111111122121111222211212111111111111111111", "positions_angstrom": [[3.792, 8.636, 7.578], [7.759, 6.128, 5.845], [10.335, 1.172, 9.364], [5.449, 9.631, 12.034], [0.165, 8.616, 8.907], [0.961, 6.556, 14.637], [2.529, 9.743, 5.649], [4.121, 5.304, 9.809], [0.84, 8.974, 7.452], [9.534, 7.401, 8.836], [9.82, 1.981, 7.981], [0.315, 0.647, 5.961], [1.124, 8.034, 10.04], [5.934, 2.507, 5.555], [5.158, 8.145, 8.32], [6.106, 0.609, 11.752], [8.101, 3.466, 11.81], [3.013, 1.219, 9.229], [5.015, 1.612, 12.362], [5.305, 6.587, 7.937], [10.201, 0.329, 13.842], [7.894, 6.068, 7.456], [5.054, 5.434, 11.191], [7.062, 10.428, 5.509], [6.648, 3.079, 9.556], [6.581, 5.103, 5.397], [7.075, 1.338, 7.707], [5.059, 8.904, 5.272], [7.426, 7.683, 5.436], [4.984, 8.3, 9.901], [3.135, 8.729, 12.002], [6.29, 0.627, 10.153], [7.556, 4.109, 10.396], [0.003, 4.905, 5.984], [1.467, 10.311, 6.734], [2.9, 5.617, 5.778], [6.392, 8.9, 7.577], [5.436, 4.038, 5.862], [4.665, 4.115, 12.012], [4.975, 6.655, 12.191], [9.358, 1.723, 10.55], [0.161, 3.307, 5.831], [8.515, 2.015, 5.658], [6.631, 5.387, 10.748], [3.421, 10.386, 10.095], [1.331, 1.561, 9.866], [3.507, 2.459, 10.344], [8.73, 1.954, 12.014], [6.069, 1.657, 8.915], [7.073, 1.446, 6.089], [10.377, 5.223, 7.583], [4.625, 1.343, 8.286], [3.629, 8.592, 5.942], [8.839, 4.826, 9.641], [6.535, 8.962, 5.938], [9.963, 1.967, 6.361], [4.356, 5.309, 8.202], [2.745, 2.785, 13.068], [9.2, 5.596, 5.263], [3.879, 2.696, 11.928], [0.632, 6.436, 19.804], [4.196, 9.276, 10.939], [10.007, 10.072, 9.281], [1.372, 5.433, 5.31], [4.016, 4.548, 5.191], [2.956, 5.472, 7.404], [5.168, 4.098, 7.478], [2.117, 0.875, 7.808], [10.41, 9.902, 12.565], [3.246, 7.139, 5.371], [9.157, 5.873, 8.436], [7.551, 0.886, 12.404], [4.275, 7.501, 23.809], [8.013, 2.057, 16.612], [0.777, 10.315, 23.764], [6.138, 10.217, 19.515], [4.252, 9.44, 19.936], [0.777, 3.695, 22.274], [4.277, 8.947, 22.287], [3.442, 1.705, 16.456], [6.029, 5.11, 21.792], [2.408, 5.354, 19.645], [6.152, 3.981, 18.05], [0.859, 4.972, 15.082], [4.276, 3.694, 22.276], [0.751, 2.588, 16.508], [2.263, 9.553, 17.781], [6.029, 10.36, 21.802], [0.776, 5.061, 23.749], [7.774, 10.315, 23.763], [7.779, 5.062, 23.749], [2.527, 5.109, 21.793], [7.697, 3.811, 20.163], [7.902, 6.332, 19.651], [2.373, 10.361, 19.653], [7.774, 2.257, 23.805], [9.749, 1.86, 13.284], [7.774, 7.502, 23.807], [9.096, 10.242, 14.864], [6.026, 6.357, 23.379], [0.674, 7.516, 17.928], [4.274, 2.255, 23.807], [0.777, 8.949, 22.289], [0.956, 2.642, 18.476], [7.583, 2.54, 18.457], [2.527, 2.58, 21.992], [9.527, 7.834, 21.997], [7.776, 8.948, 22.288], [9.525, 10.361, 21.807], [6.232, 5.308, 19.688], [6.026, 7.834, 21.996], [2.526, 10.361, 21.805], [9.526, 6.356, 23.379], [9.525, 1.114, 23.388], [2.526, 6.357, 23.379], [9.687, 9.017, 17.904], [9.521, 5.231, 19.578], [0.776, 2.257, 23.804], [9.542, 9.914, 19.691], [6.026, 1.11, 23.386], [6.162, 9.482, 17.681], [2.435, 0.071, 16.039], [2.674, 6.914, 18.385], [2.837, 1.706, 19.053], [0.845, 3.915, 20.134], [8.1, 0.669, 18.927], [5.665, 1.611, 18.868], [9.525, 2.582, 21.993], [4.28, 10.313, 23.761], [4.274, 4.285, 19.984], [4.277, 5.061, 23.749], [4.356, 4.068, 16.17], [0.852, 9.034, 20.162], [0.43, 0.893, 19.305], [5.867, 5.365, 16.395], [9.527, 5.109, 21.791], [6.024, 2.582, 21.993], [7.775, 3.696, 22.274], [2.527, 7.835, 21.997], [1.031, 7.504, 15.981], [4.216, 2.924, 18.003], [2.526, 1.112, 23.387], [7.723, 9.103, 20.232], [0.776, 7.501, 23.808], [3.781, 9.349, 15.446], [4.198, 7.884, 13.753], [1.135, 0.48, 14.648], [5.164, 7.007, 15.563], [7.724, 6.902, 13.099], [7.62, 5.037, 15.644], [8.139, 10.339, 16.679], [5.511, 6.427, 18.17], [10.318, 6.938, 13.57], [2.441, 3.373, 15.116], [4.344, 8.146, 17.351], [9.522, 4.126, 16.145], [9.474, 3.476, 18.364], [2.324, 6.871, 13.798], [1.041, 8.202, 12.147], [2.455, 4.066, 18.082], [1.292, 4.345, 10.178], [10.001, 5.887, 17.626]]}, "structure_after_r2SCAN": {"cell_angstrom": [10.5, 10.5, 29.0], "elements": "O Si Si O Si Si O O O O O O O O Si Si O Si O O Si O Si O O O O O O O O O Si Si Si Si O Si O O O O O O O O O Si Si Si O O Si O Si Si Si O O Si O Si O O O O O O O O Si O O O O Hf O Hf Hf O O Hf O O Hf O O O O O O O O O Hf O O O O Hf Hf O Hf Hf Hf O O Hf O Hf O O Hf Hf Hf O Hf O Hf Hf O Hf O O O O O O O O O O O O Hf O O Hf O O Hf Hf O O O Y O O Rb O Y O O Y Y Y O O Y O Rb O", "tags": "001111010100100111101010100001111000001110011111100001000101111000001001212112212111211222221112121212211222212222211212111111122121111222211212111111111111111111", "positions_angstrom": [[3.792, 8.636, 7.578], [7.759, 6.128, 5.845], [10.312, 1.164, 9.353], [5.412, 9.659, 12.016], [0.145, 8.631, 8.884], [0.692, 6.337, 14.276], [2.529, 9.743, 5.649], [4.097, 5.301, 9.8], [0.84, 8.974, 7.452], [9.512, 7.404, 8.87], [9.82, 1.981, 7.981], [0.315, 0.647, 5.961], [1.125, 8.084, 10.014], [5.934, 2.507, 5.555], [5.158, 8.145, 8.32], [6.027, 0.642, 11.719], [8.096, 3.472, 11.802], [3.007, 1.228, 9.203], [4.912, 1.63, 12.295], [5.305, 6.587, 7.937], [9.99, 0.137, 13.594], [7.894, 6.068, 7.456], [5.057, 5.417, 11.147], [7.062, 10.428, 5.509], [6.65, 3.06, 9.564], [6.581, 5.103, 5.397], [7.075, 1.338, 7.707], [5.059, 8.904, 5.272], [7.426, 7.683, 5.436], [5.003, 8.335, 9.897], [3.091, 8.711, 11.961], [6.285, 0.617, 10.136], [7.565, 4.1, 10.379], [0.003, 4.905, 5.984], [1.467, 10.311, 6.734], [2.9, 5.617, 5.778], [6.392, 8.9, 7.577], [5.436, 4.038, 5.862], [4.62, 4.13, 12.003], [5.021, 6.689, 12.076], [9.31, 1.72, 10.52], [0.161, 3.307, 5.831], [8.515, 2.015, 5.658], [6.618, 5.366, 10.675], [3.422, 10.421, 10.111], [1.306, 1.52, 9.874], [3.48, 2.523, 10.238], [8.672, 1.946, 11.969], [6.067, 1.655, 8.9], [7.073, 1.446, 6.089], [10.377, 5.223, 7.583], [4.625, 1.343, 8.286], [3.629, 8.592, 5.942], [8.848, 4.824, 9.64], [6.535, 8.962, 5.938], [9.963, 1.967, 6.361], [4.356, 5.309, 8.202], [2.591, 2.785, 12.859], [9.2, 5.596, 5.263], [3.814, 2.728, 11.821], [0.326, 6.145, 19.475], [4.169, 9.282, 10.93], [9.948, 10.07, 9.239], [1.372, 5.433, 5.31], [4.016, 4.548, 5.191], [2.956, 5.472, 7.404], [5.168, 4.098, 7.478], [2.117, 0.875, 7.808], [9.965, 9.845, 12.207], [3.246, 7.139, 5.371], [9.157, 5.873, 8.436], [7.454, 0.939, 12.395], [3.977, 7.228, 23.46], [7.688, 1.731, 16.245], [0.479, 10.042, 23.416], [5.854, 9.984, 19.194], [3.958, 9.17, 19.58], [0.479, 3.422, 21.926], [3.979, 8.674, 21.938], [3.259, 1.515, 16.103], [5.731, 4.837, 21.444], [2.098, 5.064, 19.29], [5.87, 3.722, 17.738], [0.502, 4.745, 14.682], [3.978, 3.421, 21.928], [0.56, 2.168, 16.137], [1.951, 9.32, 17.451], [5.731, 10.087, 21.454], [0.478, 4.788, 23.4], [7.476, 10.041, 23.415], [7.481, 4.788, 23.401], [2.229, 4.836, 21.445], [7.444, 3.509, 19.816], [7.627, 6.029, 19.29], [2.06, 10.101, 19.313], [7.476, 1.984, 23.456], [9.672, 1.77, 13.262], [7.476, 7.228, 23.459], [8.948, 10.035, 14.653], [5.728, 6.084, 23.03], [0.367, 7.228, 17.585], [3.976, 1.982, 23.459], [0.479, 8.675, 21.941], [0.66, 2.343, 18.113], [7.304, 2.272, 18.066], [2.229, 2.307, 21.643], [9.229, 7.561, 21.649], [7.478, 8.675, 21.939], [9.227, 10.088, 21.459], [5.959, 5.02, 19.372], [5.728, 7.561, 21.648], [2.228, 10.088, 21.456], [9.228, 6.082, 23.031], [9.227, 0.84, 23.04], [2.228, 6.083, 23.03], [9.382, 8.73, 17.58], [9.24, 4.925, 19.193], [0.478, 1.984, 23.455], [9.245, 9.644, 19.345], [5.728, 0.836, 23.037], [5.881, 9.215, 17.398], [2.198, -0.107, 15.745], [2.362, 6.641, 18.07], [2.545, 1.432, 18.688], [0.543, 3.619, 19.782], [7.812, 0.409, 18.587], [5.385, 1.359, 18.53], [9.227, 2.309, 21.645], [3.982, 10.04, 23.412], [3.959, 3.983, 19.655], [3.979, 4.787, 23.401], [4.079, 3.924, 15.908], [0.554, 8.76, 19.822], [0.14, 0.629, 19.011], [5.619, 5.156, 16.143], [9.229, 4.836, 21.443], [5.726, 2.308, 21.644], [7.477, 3.423, 21.926], [2.229, 7.562, 21.648], [0.75, 7.229, 15.658], [3.944, 2.676, 17.679], [2.228, 0.838, 23.038], [7.428, 8.845, 19.895], [0.478, 7.228, 23.46], [3.56, 9.164, 15.259], [4.006, 7.639, 13.646], [1.021, -0.022, 14.183], [4.95, 6.842, 15.421], [7.81, 7.896, 11.635], [7.37, 4.721, 15.482], [7.819, 10.019, 16.357], [5.185, 6.171, 17.949], [10.146, 6.889, 13.186], [2.209, 3.277, 14.886], [4.04, 7.918, 17.154], [9.226, 3.77, 15.692], [9.206, 3.164, 17.949], [2.144, 6.587, 13.556], [0.956, 8.323, 12.082], [2.13, 3.794, 17.706], [1.227, 4.37, 10.353], [9.744, 5.581, 17.278]]}, "run_times": ["melt and quench of 2 cells with the learned potential PET-MAD, 64 runs (162 atoms): 2,376 to 4,956 s each on 4 vCPUs (AMD EPYC, Intel Xeon).", "r²SCAN relaxation, 126 runs (162 atoms): 130 to 880 s each on 16 vCPUs (AMD EPYC, Intel Xeon).", "HSE06 single point, 4 runs (162 atoms): 788 to 1,684 s each on 16 vCPUs (Intel Xeon)."]}